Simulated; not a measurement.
{"formula": "KMn8O16", "space_group": "P-1", "property": "Bader charges", "method": {"name": "r²SCAN+U (U = 1.7 eV on Mn), with Bader's analysis of the density", "program": "our DFT code", "known_error": "In our tests on over 100 crystals, our DFT code's and VASP's mean charges of an element differed by 0.01 e in the median, and by about 0.3 e at most, in perchlorates, where our DFT code's match a calculation with all the electrons."}, "notes": ["Sites are numbered by element in the order of the structure's list, and are given only where an element's atoms differ by 0.05 e or more.", "A Bader charge is not an oxidation state: in a salt it's usually smaller, and in an alloy it also counts how the atoms share the space.", "Our own script averages the atoms' charges, and gives any maximum of the density on a bond between two like atoms of a non-metal or metalloid to those atoms.", "Electrons between the atoms, as in an electride, count as an atom's unless the density has a maximum there.", "The remaining notes are on the crystal's structure and ground state.", "r²SCAN+U can choose the wrong magnetic order, or give one to a crystal that really has none."], "caution": "The crystal's structure or ground state is in some doubt; see the notes after the results.", "structure": {"cell": {"a": 5.74, "b": 7.098, "c": 7.073, "alpha": 87.27, "beta": 78.28, "gamma": 78.24}, "sites": [["K", "1a", 0, 0, 0], ["Mn", "2i", 0.0762, 0.1812, 0.5148], ["Mn", "2i", 0.1666, 0.5138, 0.8184], ["Mn", "2i", 0.3343, 0.4821, 0.1815], ["Mn", "2i", 0.4255, 0.8158, 0.4843], ["O", "2i", 0.0223, 0.6233, 0.2926], ["O", "2i", 0.1471, 0.3577, 0.047], ["O", "2i", 0.1644, 0.7068, 0.6245], ["O", "2i", 0.1694, 0.9531, 0.3589], ["O", "2i", 0.3218, 0.0532, 0.6425], ["O", "2i", 0.3294, 0.2943, 0.3784], ["O", "2i", 0.3496, 0.6405, 0.952], ["O", "2i", 0.4791, 0.3824, 0.7071]], "relaxed_in": "r²SCAN+U (U = 1.7 eV on Mn)", "starting_structure": "a calculated one from the Materials Project"}, "values": {"mean_charges_e": {"K": 0.9, "Mn": 2.0, "O": -1.06}, "charges_of_unlike_sites_e": {"O1": -1.09, "O2": -1.04, "O3": -1.09, "O4": -1.03, "O5": -1.05, "O6": -1.08, "O7": -1.03, "O8": -1.06}, "mean_basin_volumes_Å3": {"K": 19.2, "Mn": 6.8, "O": 12.2}}, "ground_state": {"method": "r²SCAN+U", "program": "our DFT code", "energy_above_hull_meV_per_atom": 0, "magnetic_order": "ferrimagnetic", "kind_of_order_is_decided_in_this_method": false}, "notes_on_the_results": {"notes": ["The basins leave out 3% of the cell, where the density is under 0.001 electrons per bohr³.", "The remaining notes are on the crystal's structure and ground state.", "The magnetic order is undecided, since the lowest states are too close to rank with confidence.", "The ground state's Fermi level lies about 0.3 eV above a gap of about 1.3 eV, with 1 electron between them for every 25 atoms.", "The crystal comes out as a metal with its U, which suits insulators: a U favours moments, and an order of charges or orbitals that would open a gap can be missed."]}, "run_times": {"this_property": ["Our DFT code, r²SCAN+U single point with Bader charges (25 atoms, 324 k-points, spin-polarised): 4.1 min on 16 vCPUs (Intel Xeon)."]}}